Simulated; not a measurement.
{"formula": "Co3Al", "space_group": "Pm-3m", "property": "Bader charges", "method": {"name": "r²SCAN, with Bader's analysis of the density", "program": "our DFT code", "known_error": "In our tests on over 100 crystals, our DFT code's and VASP's mean charges of an element differed by 0.01 e in the median, and by about 0.3 e at most, in perchlorates, where our DFT code's match a calculation with all the electrons."}, "notes": ["A Bader charge is not an oxidation state: in a salt it's usually smaller, and in an alloy it also counts how the atoms share the space.", "Our own script averages the atoms' charges, and gives any maximum of the density on a bond between two like atoms of a non-metal or metalloid to those atoms.", "Electrons between the atoms, as in an electride, count as an atom's unless the density has a maximum there.", "The remaining notes are on the crystal's structure and ground state.", "r²SCAN puts the magnetic metals Cr, Fe and Co too low in energy beside many of their compounds, so one that has been made can seem unstable, most of all where that element is among its competing phases.", "r²SCAN can give a metal moments that are too large, or that the real one lacks, and can choose the wrong order."], "structure": {"cell": {"a": 3.586}, "sites": [["Co", "3c", 0, 0.5, 0.5], ["Al", "1a", 0, 0, 0]], "relaxed_in": "r²SCAN", "starting_structure": "a calculated one from the Open Quantum Materials Database"}, "values": {"mean_charges_e": {"Co": -0.62, "Al": 1.86}, "mean_basin_volumes_Å3": {"Co": 13.5, "Al": 5.7}}, "ground_state": {"method": "r²SCAN", "program": "our DFT code", "energy_above_hull_meV_per_atom": 107, "magnetic_order": "ferromagnetic"}, "notes_on_the_results": {"notes": ["The remaining notes are on the crystal's structure and ground state.", "Another structure of this formula, one built by analogy with a form of Fe₃Al, in space group Fm-3m, lies 63 meV per atom below the crystal."]}, "run_times": {"this_property": ["Our DFT code, r²SCAN single point with Bader charges (4 atoms, 4,394 k-points, spin-polarised): 54 s on 4 vCPUs (Intel Xeon)."]}}